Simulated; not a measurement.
{"formula": "Ti3Fe8Sn", "space_group": "R3m", "property": "magnetic moments under pressure", "method": {"name": "r²SCAN, from cells of slightly less and more volume with the shape and atoms relaxed, at 0 K", "program": "dft", "known_error": "In our tests of r²SCAN on three strongly magnetic metals, the net moment's fall with pressure was within 12% of the measured one in two of them, but three times too small in YFe₂, and in 29 crystals whose d ln m/d ln V was 1 or more, another meta-GGA found no magnetic order in half, and typically differed by a factor of two in the rest."}, "notes": ["The values leave out spin–orbit coupling.", "The remaining notes are on the crystal's structure and ground state.", "r²SCAN can give a metal moments that are too large, or that the real one lacks, and can choose the wrong order."], "values": {"log_moment_slope_with_log_volume": 1.15, "hydrostatic_bulk_modulus_GPa": 138}, "structure": {"cell": {"a": 4.864, "c": 23.9}, "sites": [["Ti", "3a", 0, 0, 0], ["Ti", "3a", 0, 0, 0.1252], ["Ti", "3a", 0, 0, 0.5], ["Fe", "3a", 0, 0, 0.3123], ["Fe", "3a", 0, 0, 0.8118], ["Fe", "9b", 0.1661, 0.8339, 0.3967], ["Fe", "9b", 0.1676, 0.8324, 0.8939], ["Sn", "3a", 0, 0, 0.6251]], "relaxed_in": "r²SCAN", "starting_structure": "a guess, made by putting other elements into another crystal's structure, and relaxing or resizing it with learned potentials"}, "ground_state": {"method": "r²SCAN", "program": "dft", "energy_above_hull_meV_per_atom": 0, "magnetic_order": "ferrimagnetic"}, "notes_on_the_results": {"notes": ["With 2% less and more volume (steps of 0.02 in ln V), and the shape and atoms relaxed, in the same magnetic order, the pressure changes by +2.85 and −2.68 GPa, which is a bulk modulus of 138 GPa. Each 1% of volume changes a by 0.33% and c by 0.34%.", "The integral of the spin density's size, which is 2.18 μB per atom, changes by −2.38% when squeezed and by +2.20% when stretched, so d ln m/d ln V is 1.15. The net moment changes by −0.212 and +0.156 μB per formula unit."]}, "run_times": {"this_property": ["r²SCAN relaxation in a fixed cell, 5 runs (12 atoms, 500 k-points, spin-polarised): from 28 s (2 steps) to 52 s (3 steps) on 16 vCPUs (AMD EPYC), summing to 3.2 min."]}}